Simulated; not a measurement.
{"formula": "Lu2CoAl3", "space_group": "P6_3/mmc", "property": "magnetic moments under pressure", "method": {"name": "r²SCAN, from cells of slightly less and more volume with the shape and atoms relaxed, at 0 K", "program": "dft", "known_error": "In our tests of r²SCAN on three strongly magnetic metals, the net moment's fall with pressure was within 12% of the measured one in two of them, but three times too small in YFe₂, and in 29 crystals whose d ln m/d ln V was 1 or more, another meta-GGA found no magnetic order in half, and typically differed by a factor of two in the rest."}, "notes": ["The remaining notes are on the crystal's structure and ground state.", "r²SCAN can give a metal moments that are too large, or that the real one lacks, and can choose the wrong order."], "caution": "The crystal's structure or ground state is in some doubt; see the notes after the results.", "structure": {"cell": {"a": 5.376, "c": 8.494}, "sites": [["Lu", "4f", "1/3", "2/3", 0.0576], ["Co", "2a", 0, 0, 0], ["Al", "6h", 0.8361, 0.6722, 0.25]], "relaxed_in": "r²SCAN", "starting_structure": "a calculated one from the Materials Project"}, "values": {"log_moment_slope_with_log_volume": 3.57, "hydrostatic_bulk_modulus_GPa": 96.2}, "ground_state": {"method": "r²SCAN", "program": "dft", "energy_above_hull_meV_per_atom": 0, "magnetic_order": "antiferromagnetic"}, "notes_on_the_results": {"notes": ["With 2% less and more volume (steps of 0.02 in ln V), and the shape and atoms relaxed, in the same magnetic order, the pressure changes by +2.00 and −1.85 GPa, which is a bulk modulus of 96.2 GPa. Each 1% of volume changes a by 0.33% and c by 0.35%.", "The integral of the spin density's size, which is 0.27 μB per atom, changes by −7.50% when squeezed and by +6.78% when stretched, so d ln m/d ln V is 3.57.", "The remaining notes are on the crystal's structure and ground state.", "Learned potentials relaxed some other structures of this formula and put them higher, and DFT didn't calculate them, so one may still be lower.", "A non-collinear magnetic order, of which none was calculated, is likely to be lower.", "In its magnetic order, a distortion strains the crystal by up to 0.2%, which is averaged out in the structure that is given."]}, "run_times": {"this_property": ["r²SCAN relaxation in a fixed cell, 6 runs (24 atoms, 224 k-points, spin-polarised): from 51 s (2 steps) to 91 s (4 steps) on 16 vCPUs (AMD EPYC), summing to 7.3 min."]}}